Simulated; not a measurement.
{"formula": "C16H13CuIN2P", "space_group": "P-1", "property": "relaxed structure and formation energy", "method": {"name": "r²SCAN+rVV10", "program": "dft", "known_error": "On molecular and organic crystals with hydrogen in our tests, none with a Hubbard U, it put 14 formation energies 0.1 eV per atom below their measured enthalpies, and made volumes 5% too small, on average. Its competing phases and elements may have used any of our builds. Put on one zero, their energies agreed within 0.13 meV per atom in nine of ten, but about one magnetic run in fifty ended in another state."}, "notes": ["The values with spin–orbit coupling rest on a further run, with no atom moved. All the others leave it out.", "The hull is built from a list of measured and predicted phases of these elements, in the same method. Most of those were relaxed by a learned potential and then loosely by DFT, which in a few left the potential's cell as it was.", "In our tests the cohesive energies of 22 transition metals missed by 0.4 eV per atom on average, and a compound carries its elements' errors in proportion.", "The formation energy leaves out zero-point energy, which matters with so much hydrogen.", "The cohesive energy is relative to free atoms, and not to free molecules.", "An organic compound can lie far above the hull and still keep, since its bonds change only over high barriers.", "The groups are judged by their atoms' distances, and leave out bonds to metals.", "A label such as N1 counts that element's sites, in the structure's order.", "Our list of phases has no other structure of this formula, so none was compared.", "r²SCAN binds monovalent Cu in halides too weakly against divalent Cu and the metal, by 0.3 to 0.5 eV for each Cu atom in our tests against measurement. So it makes the real CuCl, CuBr and CuI unstable, and halides with less Cu too stable.", "r²SCAN+rVV10 puts Cu's and Ag's filled d levels too high, so such a compound's gap is typically 0.6 to 1.1 eV too narrow, and can close."], "values": {"formation_energy_eV_per_atom": 0.009, "energy_above_hull_meV_per_atom": 213, "cohesive_energy_eV_per_atom": 5.06, "band_gap_eV": 2.12, "gap_is_direct": false, "least_direct_gap_eV": 2.14, "density_g_per_cm3": 2.0, "volume_Å3_per_atom": 11.13, "magnetic_order": "none", "formation_energy_with_spin_orbit_eV_per_atom": 0.01, "band_gap_with_spin_orbit_eV": 2.09, "least_direct_gap_with_spin_orbit_eV": 2.11, "covalent_groups_of_non_metals_per_formula_unit": {"C16H13N2P": 1}, "dimensions_of_bonding": 0, "is_polar": false, "nearest_neighbours_Å": {"H–C": 1.08, "N–C": 1.34, "C–C": 1.38, "C–P": 1.82, "N–Cu": 2.02, "Cu–I": 2.58}, "neighbours": {"N1 and N2": "2 C at 1.34 to 1.35 Å (118 to 119° apart) and 1 Cu at 2.02 Å", "H1, H2, H3, H4, H5, H6, H7, H8, H9, H10, H11, H12 and H13": "1 C at 1.08 to 1.09 Å", "Cu": "2 N at 2.02 Å, 1 P at 2.16 Å and 1 I at 2.58 Å [CuN₂PI tetrahedron, angles 101 to 121°]", "C1, C2, C5, C9, C10, C11, C12, C13, C14, C15 and C16": "1 H at 1.08 to 1.09 Å and 2 C at 1.38 to 1.40 Å (C–C–C 119 to 120°)", "C3 and C7": "1 N at 1.35 Å, 1 C at 1.39 to 1.40 Å (N–C–C 121 to 122°) and 1 P at 1.83 Å", "C4 and C6": "1 H at 1.08 to 1.09 Å, 1 N at 1.34 Å and 1 C at 1.38 Å (N–C–C 123°)", "C8": "2 C at 1.39 and 1.40 Å (119° apart) and 1 P at 1.82 Å", "P": "3 C (1 at 1.82 and 2 at 1.83 Å) and 1 Cu at 2.16 Å", "I": "1 Cu at 2.58 Å"}, "shortest_distances_of_other_pairs_Å": {"Cu–Cu": 3.84}, "lowest_mixture_of_other_formulas": [{"formula": "C", "share_of_atoms": 0.408}, {"formula": "CH4", "space_group": "I-43m", "share_of_atoms": 0.312, "formation_energy_eV_per_atom": -0.258, "structure_is_from": "the Materials Project"}, {"formula": "NH4I", "space_group": "P4/nmm", "share_of_atoms": 0.176, "formation_energy_eV_per_atom": -0.499, "structure_is_from": "the Materials Project"}, {"formula": "PN2H", "space_group": "P2_12_12_1", "share_of_atoms": 0.059, "formation_energy_eV_per_atom": -0.521, "structure_is_from": "the Materials Project"}, {"formula": "Cu2P", "space_group": "Fm-3m", "share_of_atoms": 0.044, "formation_energy_eV_per_atom": -0.118, "structure_is_from": "Alexandria"}], "energy_above_that_mixture_meV_per_atom": 213}, "structure": {"cell": {"a": 9.046, "b": 9.352, "c": 9.573, "alpha": 89.87, "beta": 91.87, "gamma": 110.76}, "sites": [["N", "2i", 0.0348, 0.2584, 0.0133], ["N", "2i", 0.1797, 0.6018, 0.8289], ["H", "2i", 0.0926, 0.0517, 0.6818], ["H", "2i", 0.115, 0.8336, 0.3148], ["H", "2i", 0.1512, 0.5378, 0.6209], ["H", "2i", 0.2057, 0.1931, 0.1114], ["H", "2i", 0.2573, 0.0629, 0.9002], ["H", "2i", 0.2905, 0.9661, 0.5571], ["H", "2i", 0.3542, 0.5913, 0.3623], ["H", "2i", 0.3933, 0.8633, 0.7608], ["H", "2i", 0.3823, 0.968, 0.0943], ["H", "2i", 0.4137, 0.2385, 0.496], ["H", "2i", 0.4173, 0.5201, 0.6053], ["H", "2i", 0.3956, 0.4019, 0.1865], ["H", "2i", 0.4912, 0.3251, 0.967], ["Cu", "2i", 0.0479, 0.4103, 0.1678], ["C", "2i", 0.0409, 0.8285, 0.2225], ["C", "2i", 0.0758, 0.1076, 0.7756], ["C", "2i", 0.0582, 0.7532, 0.1019], ["C", "2i", 0.1411, 0.1883, 0.013], ["C", "2i", 0.1671, 0.1143, 0.8966], ["C", "2i", 0.2334, 0.5648, 0.7104], ["C", "2i", 0.2766, 0.6384, 0.9437], ["C", "2i", 0.3551, 0.7676, 0.2183], ["C", "2i", 0.3898, 0.041, 0.6197], ["C", "2i", 0.3833, 0.5582, 0.7018], ["C", "2i", 0.4122, 0.7104, 0.3346], ["C", "2i", 0.4323, 0.6428, 0.9401], ["C", "2i", 0.4264, 0.9221, 0.1841], ["C", "2i", 0.4473, 0.9829, 0.7347], ["C", "2i", 0.4597, 0.1941, 0.5853], ["C", "2i", 0.4853, 0.5998, 0.8182], ["P", "2i", 0.1889, 0.6416, 0.1133], ["I", "2i", 0.1038, 0.2881, 0.3963]], "relaxed_in": "r²SCAN+rVV10", "before_relaxation": {"source": "a measured one from the Crystallography Open Database", "space_group": "P-1", "cell": {"a": 9.209, "b": 9.664, "c": 9.664, "alpha": 91.02, "beta": 92.1, "gamma": 112.04}, "sites": [["N", "2i", 0.0274, 0.2618, 0.0079], ["N", "2i", 0.1789, 0.601, 0.8308], ["H", "2i", 0.07, 0.0604, 0.6892], ["H", "2i", 0.1209, 0.833, 0.3054], ["H", "2i", 0.1639, 0.544, 0.6311], ["H", "2i", 0.1913, 0.1953, 0.0869], ["H", "2i", 0.2252, 0.0729, 0.891], ["H", "2i", 0.2904, 0.9754, 0.5688], ["H", "2i", 0.3714, 0.6152, 0.3557], ["H", "2i", 0.3878, 0.885, 0.758], ["H", "2i", 0.3979, 0.9557, 0.1063], ["H", "2i", 0.4101, 0.2244, 0.5126], ["H", "2i", 0.4119, 0.5377, 0.6169], ["H", "2i", 0.4142, 0.391, 0.1877], ["H", "2i", 0.4994, 0.324, 0.9804], ["Cu", "2i", 0.0501, 0.4127, 0.1692], ["C", "2i", 0.0541, 0.8261, 0.2262], ["C", "2i", 0.0572, 0.1096, 0.7712], ["C", "2i", 0.0668, 0.751, 0.1054], ["C", "2i", 0.1298, 0.1924, 0.005], ["C", "2i", 0.1496, 0.1179, 0.8896], ["C", "2i", 0.2318, 0.5676, 0.7118], ["C", "2i", 0.2779, 0.6385, 0.9443], ["C", "2i", 0.3631, 0.7691, 0.2176], ["C", "2i", 0.3787, 0.0403, 0.623], ["C", "2i", 0.3803, 0.5663, 0.7017], ["C", "2i", 0.4205, 0.7165, 0.3315], ["C", "2i", 0.4316, 0.6454, 0.9396], ["C", "2i", 0.4359, 0.9186, 0.1842], ["C", "2i", 0.4362, 0.987, 0.7355], ["C", "2i", 0.4497, 0.1877, 0.5897], ["C", "2i", 0.4823, 0.6072, 0.8171], ["P", "2i", 0.194, 0.6422, 0.114], ["I", "2i", 0.108, 0.2961, 0.3922]]}}, "measured": ["Measured at 173 K: a = 9.209 Å, b = 9.664 Å, c = 9.664 Å, α = 91.02°, β = 92.10° and γ = 112.04° (Kobayashi et al., Inorganic chemistry, 2016; COD 4346808). The relaxed volume is 4.9% smaller. In the measured cell, the relaxed fractional coordinates put every atom but H within 0.19 Å of its measured place, and every H within 0.36 Å. A measured place of H is often rough, above all where it was found with X-rays, which hardly see H and put it too near the atom that it is bonded to."], "notes_on_the_results": {"notes": ["DFT reaches this structure both by itself and after a learned potential has taken the relaxation's first steps. No distortion of lower symmetry was looked for, except any that an order of spins or orbitals brings, so the crystal may be unstable against one.", "The strongest bonds, judged by their lengths, form separate Cu₂C₃₂P₂N₄H₂₆I₂ groups, and the shortest contact between those is H–H at 2.20 Å. Between atoms other than H it is C–C at 3.33 Å.", "The formation energy is relative to N₂ molecules, H₂ molecules, fcc Cu, graphite, black P (measured enthalpies usually start from red P or else from white P, which lies higher) and solid I₂.", "No moments survive from a start with parallel spins.", "The band gap is indirect, from the zone-boundary point k = (0, 0.5, 0) to the zone-boundary point k = (−0.5, 0.5, 0.5). The least direct gap lies at the zone-boundary point k = (0.5, −0.5, 0). Here k is in the reciprocal axes of the conventional cell."]}, "run_times": {"relaxation_and_ground_state": ["The learned potential PET-MAD, first guess at the structure, which DFT may not use (68 atoms): 1.9 min on 4 vCPUs (AMD EPYC).", "r²SCAN+rVV10 single point, 3 runs (68 atoms): from 9 s (8 k-points) to 61 s (3×3×3 k-mesh, spin-polarised) on 16 vCPUs (Intel Xeon), summing to 1.8 min.", "r²SCAN+rVV10 relaxation, 5 runs (68 atoms): from 19 s (8 k-points, 8 steps) to 60 s (18 k-points, 10 steps) on 16 vCPUs (Intel Xeon), summing to 3.1 min.", "r²SCAN+rVV10 single point with band energies, 3 runs (68 atoms, 3×3×3 k-mesh): from 20 s (bands at 15 k-points) to 85 s (bands at 60 k-points) on 16 vCPUs (Intel Xeon), summing to 2.6 min.", "r²SCAN+rVV10+SOC single point with band energies (68 atoms, 8 k-points, bands at 12 k-points): 45 s on 16 vCPUs (Intel Xeon).", "Together these used 2.3 vCPU-hours."]}}